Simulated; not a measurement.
{"material": "amorphous Si₀.₅Ti₀.₅O₁.₂₂N₀.₅₂ on InGaP₂", "family": "amorphous insulators on silicon, germanium and other cubic channels", "design": {"channel": "InGaP2", "host": "Ti", "guest": "Si", "share": 0.5, "nitrogen": 0.3}, "what": "one periodic stack of amorphous Si₀.₅Ti₀.₅O₁.₂₂N₀.₅₂ and InGaP₂(001), with two interfaces", "formula": "Ga24In24Ti26N30O71P40Si26", "method": "A stack is periodic, with two abrupt interfaces on InGaP₂(001), and has no native oxide, interlayer, hydrogen or fixed charge. Both of the channel's faces end in Ga and In. The insulator has just enough extra anions to take the electrons of the faces' cut bonds. The channel is an unstrained, ordered cell of eight atoms, and not a random alloy. The insulator was melted and quenched between the faces by the learned potential PET-MAD, with every mass set to 25 u, under restraints that keep the channel whole, its back bonds free of anions, the anions apart and the film unpolarised. Then r²SCAN relaxed it for up to about eight steps at one k-point, with the channel's inner planes held, and lined up the two sides by the potentials at their atoms. The insulator's edges are medians over 6 cells of the glass alone, which PET-MAD quenched and r²SCAN relaxed. They are from PBE0 with 1/ε∞ of exact exchange, in one snapshot of PET-MAD's zero-point and 300 K vibrations. The channel's edges are HSE06's at r²SCAN's lattice, with the valence edge raised as spin–orbit coupling raises r²SCAN's. The code is our DFT code, but for the channel's lattice and spin–orbit shift and the glass's ε∞, which are VASP's.", "check_against_measurements": {"summary": "This method failed its check, against internal photoemission from one group on 12 channels and photoemission from seven groups on silicon. Between channels, a change in the insulator's conduction edge over the channel's valence edge was 0.68 eV off (root mean square), where 0.5 was allowed and predicting no change gives 0.70. A change of insulator was 0.69 eV off for electrons, against 0.64, and 0.87 for holes, against 0.92. Without silica, both were about twice as far off as predicting no change. Against internal photoemission, the conduction edges of insulators other than silica lay 0.5 eV too low on silicon, on average, and 0.5 eV too high on germanium. Barriers for holes were 0.7 eV too high on average, and Al₂O₃'s and HfO₂'s on silicon 0.9 to 2.3 eV too high. Nine of the alloy channels weren't compared, SiGe among them. The channel's gap, which the barrier for electrons subtracts, is unchecked, as are the density, the permittivity and the bonds.", "properties": {}}, "caveats": ["The potential feels no long-range field, and it sets where the ions near the interface end up, and so the interface's dipole. Melting eight pairs again in r²SCAN moved their mean barriers by up to 0.7 eV, and the standard errors leave that out.", "A stack has a gap if r²SCAN gives it over 0.3 eV at its one k-point. The others are averaged in, and the mean is unsound if they are the majority.", "By our own rule, a cell is partly crystallised if its cations' strongest Bragg peak is over half a perfect crystal's. Glassy ones have 0.15 to 0.4 of it, and some lie between.", "The hybrid's gaps of these glasses can miss those of real films by about 2 eV either way. Silica's is 9.9 eV against a measured 8.9 (Afanas'ev and Stesmans, 2000)."], "this_stack": {"electron_barrier_ev": 0.526, "hole_barrier_ev": 2.309, "r2scan_gap_at_one_k_point_ev": 0.793}, "mean_of_all_stacks": {"electron_barrier_ev": 1.148, "hole_barrier_ev": 1.683, "percent_with_a_gap": 100.0}, "partly_crystallised": false, "strongest_bragg_peak_of_the_cations": 0.173, "mean_atom_of_the_channel_faces": {"bonds_to_insulator_anions": 2.0, "bonds_to_insulator_cations": 0.25, "bonds_along_the_face": 0.0, "share_with_under_four_bonds": 0.125}, "largest_force_left_ev_angstrom": 0.39, "quench_ps": 13.8, "structure_from_learned_potential": {"lattice_angstrom": [[11.355, 0.0, 0.0], [0.0, 11.355, 0.0], [0.0, 0.0, 31.816]], "sites_fractional": [["Ga", 0.0015, 0.9832, 0.4504], ["In", 0.2022, 0.2036, 0.4543], ["Ga", 0.9883, 0.5052, 0.4287], ["In", 0.2402, 0.749, 0.4607], ["Ga", 0.4735, 0.9882, 0.4437], ["In", 0.7755, 0.276, 0.4419], ["Ga", 0.4943, 0.512, 0.4459], ["In", 0.7612, 0.764, 0.4481], ["P", 0.1182, 0.3642, 0.4024], ["P", 0.3724, 0.1312, 0.4051], ["P", 0.1216, 0.869, 0.4036], ["P", 0.3739, 0.6344, 0.4054], ["P", 0.6099, 0.3787, 0.4034], ["P", 0.8912, 0.1229, 0.4026], ["P", 0.6122, 0.8764, 0.4047], ["P", 0.8675, 0.635, 0.3936], ["Ga", 0.0003, 0.2462, 0.3565], ["In", 0.2476, 0.9973, 0.3577], ["Ga", 0.0035, 0.7551, 0.3567], ["In", 0.2516, 0.5001, 0.3586], ["Ga", 0.4976, 0.2504, 0.3585], ["In", 0.7505, 0.0034, 0.3582], ["Ga", 0.4963, 0.748, 0.3588], ["In", 0.7404, 0.4943, 0.3545], ["P", 0.1144, 0.125, 0.3123], ["P", 0.3856, 0.375, 0.3123], ["P", 0.1144, 0.625, 0.3123], ["P", 0.3856, 0.875, 0.3123], ["P", 0.6144, 0.125, 0.3123], ["P", 0.8856, 0.375, 0.3123], ["P", 0.6144, 0.625, 0.3123], ["P", 0.8856, 0.875, 0.3123], ["Ga", 0.0, 0.0, 0.2677], ["In", 0.25, 0.25, 0.2677], ["Ga", 0.0, 0.5, 0.2677], ["In", 0.25, 0.75, 0.2677], ["Ga", 0.5, 0.0, 0.2677], ["In", 0.75, 0.25, 0.2677], ["Ga", 0.5, 0.5, 0.2677], ["In", 0.75, 0.75, 0.2677], ["P", 0.1144, 0.375, 0.2231], ["P", 0.3856, 0.125, 0.2231], ["P", 0.1144, 0.875, 0.2231], ["P", 0.3856, 0.625, 0.2231], ["P", 0.6144, 0.375, 0.2231], ["P", 0.8856, 0.125, 0.2231], ["P", 0.6144, 0.875, 0.2231], ["P", 0.8856, 0.625, 0.2231], ["Ga", 0.0, 0.25, 0.1784], ["In", 0.25, 0.0, 0.1784], ["Ga", 0.0, 0.75, 0.1784], ["In", 0.25, 0.5, 0.1784], ["Ga", 0.5, 0.25, 0.1784], ["In", 0.75, 0.0, 0.1784], ["Ga", 0.5, 0.75, 0.1784], ["In", 0.75, 0.5, 0.1784], ["P", 0.1144, 0.125, 0.1338], ["P", 0.3856, 0.375, 0.1338], ["P", 0.1144, 0.625, 0.1338], ["P", 0.3856, 0.875, 0.1338], ["P", 0.6144, 0.125, 0.1338], ["P", 0.8856, 0.375, 0.1338], ["P", 0.6144, 0.625, 0.1338], ["P", 0.8856, 0.875, 0.1338], ["Ga", 0.0094, 0.9925, 0.0917], ["In", 0.2609, 0.2457, 0.0869], ["Ga", 0.0014, 0.4948, 0.0905], ["In", 0.2589, 0.7485, 0.0865], ["Ga", 0.4937, 0.0004, 0.0894], ["In", 0.7509, 0.2539, 0.089], ["Ga", 0.4978, 0.495, 0.087], ["In", 0.7556, 0.7442, 0.0895], ["P", 0.125, 0.3811, 0.0459], ["P", 0.3843, 0.1145, 0.0367], ["P", 0.1228, 0.8788, 0.0418], ["P", 0.3907, 0.6244, 0.0361], ["P", 0.6128, 0.3699, 0.0407], ["P", 0.9009, 0.1246, 0.0529], ["P", 0.6197, 0.8835, 0.0497], ["P", 0.8805, 0.6051, 0.047], ["Ga", 0.0087, 0.2446, 0.0077], ["In", 0.2082, 0.0293, 0.9882], ["Ga", 0.9858, 0.7494, 0.01], ["In", 0.2158, 0.5246, 0.9938], ["Ga", 0.5611, 0.1915, 0.0036], ["In", 0.782, 0.994, 0.0091], ["Ga", 0.5545, 0.7349, 0.0066], ["In", 0.7251, 0.5133, 0.9937], ["O", 0.9742, 0.9874, 0.9019], ["O", 0.9556, 0.1434, 0.8438], ["O", 0.4407, 0.0201, 0.5756], ["Si", 0.4601, 0.1002, 0.813], ["Si", 0.296, 0.7751, 0.7318], ["O", 0.6897, 0.176, 0.4837], ["Si", 0.146, 0.6987, 0.8482], ["Si", 0.2402, 0.121, 0.6685], ["N", 0.0415, 0.9368, 0.7584], ["Si", 0.9439, 0.9092, 0.6306], ["N", 0.3439, 0.8222, 0.58], ["Ti", 0.8044, 0.1362, 0.588], ["O", 0.097, 0.46, 0.7451], ["N", 0.1051, 0.1691, 0.5744], ["Si", 0.4946, 0.1586, 0.6962], ["Ti", 0.8075, 0.6438, 0.6453], ["O", 0.9158, 0.8514, 0.4699], ["O", 0.6375, 0.8772, 0.7688], ["Ti", 0.0644, 0.5461, 0.5882], ["O", 0.3752, 0.8843, 0.4735], ["N", 0.072, 0.1009, 0.4835], ["N", 0.8886, 0.7214, 0.9157], ["N", 0.4294, 0.9617, 0.7939], ["Si", 0.7778, 0.7795, 0.9518], ["N", 0.7055, 0.4477, 0.6631], ["Ti", 0.0135, 0.1467, 0.9028], ["N", 0.6697, 0.6827, 0.9703], ["O", 0.3751, 0.2213, 0.9185], ["Si", 0.3816, 0.9386, 0.6132], ["Ti", 0.6252, 0.3164, 0.7745], ["Ti", 0.9105, 0.3774, 0.7868], ["O", 0.3904, 0.0656, 0.8582], ["O", 0.1785, 0.6613, 0.5876], ["O", 0.9941, 0.3928, 0.8327], ["Si", 0.0003, 0.8123, 0.7815], ["Ti", 0.2834, 0.9194, 0.8207], ["O", 0.5955, 0.1494, 0.807], ["O", 0.5145, 0.0372, 0.4995], ["Ti", 0.3322, 0.3898, 0.6212], ["N", 0.3737, 0.2057, 0.7911], ["N", 0.9003, 0.3651, 0.7154], ["O", 0.9001, 0.2484, 0.9149], ["Ti", 0.9835, 0.706, 0.4995], ["O", 0.4077, 0.422, 0.4834], ["Ti", 0.4961, 0.7371, 0.6713], ["Si", 0.0186, 0.1693, 0.5272], ["O", 0.8754, 0.7826, 0.6386], ["O", 0.2851, 0.4089, 0.9526], ["N", 0.5033, 0.3888, 0.6316], ["N", 0.5581, 0.2827, 0.7163], ["O", 0.4214, 0.6473, 0.6313], ["Ti", 0.3507, 0.6489, 0.5684], ["O", 0.7958, 0.6926, 0.5107], ["O", 0.532, 0.3875, 0.8101], ["Ti", 0.367, 0.37, 0.81], ["O", 0.8497, 0.0107, 0.6219], ["N", 0.8667, 0.842, 0.9883], ["N", 0.2655, 0.6284, 0.7278], ["N", 0.0355, 0.2178, 0.7599], ["Si", 0.8659, 0.3706, 0.9397], ["Ti", 0.9816, 0.0776, 0.7902], ["O", 0.0381, 0.6849, 0.7534], ["Si", 0.1067, 0.942, 0.7108], ["Ti", 0.5339, 0.2217, 0.6006], ["Si", 0.3542, 0.5073, 0.7137], ["O", 0.283, 0.2273, 0.5151], ["O", 0.5652, 0.8042, 0.531], ["O", 0.0626, 0.6246, 0.4585], ["Si", 0.7646, 0.8864, 0.7917], ["O", 0.7784, 0.2937, 0.8049], ["Si", 0.3843, 0.0794, 0.9094], ["O", 0.248, 0.8225, 0.7776], ["N", 0.8554, 0.7837, 0.769], ["O", 0.1456, 0.2918, 0.8969], ["O", 0.7212, 0.5674, 0.5937], ["O", 0.6999, 0.44, 0.7477], ["Si", 0.0672, 0.2666, 0.612], ["Ti", 0.7998, 0.4047, 0.605], ["O", 0.5411, 0.1367, 0.6483], ["N", 0.1059, 0.598, 0.8847], ["N", 0.8375, 0.6047, 0.7044], ["N", 0.6708, 0.1079, 0.9732], ["O", 0.5239, 0.2576, 0.5362], ["N", 0.8228, 0.0261, 0.7905], ["Ti", 0.9109, 0.8497, 0.876], ["O", 0.5206, 0.0388, 0.7226], ["Si", 0.5653, 0.4055, 0.6834], ["Si", 0.7877, 0.4619, 0.7075], ["O", 0.6982, 0.282, 0.6038], ["O", 0.1918, 0.3237, 0.8098], ["Ti", 0.1391, 0.4308, 0.8584], ["N", 0.8851, 0.1263, 0.5426], ["Si", 0.2862, 0.3332, 0.9104], ["O", 0.1853, 0.0642, 0.7121], ["N", 0.496, 0.5341, 0.6985], ["O", 0.5042, 0.0193, 0.9259], ["Ti", 0.2103, 0.1879, 0.7832], ["Ti", 0.64, 0.6605, 0.5284], ["Si", 0.5085, 0.9178, 0.7509], ["O", 0.3526, 0.1874, 0.6897], ["O", 0.3275, 0.4698, 0.5693], ["O", 0.1281, 0.2223, 0.6591], ["N", 0.1148, 0.7883, 0.5133], ["O", 0.2412, 0.9796, 0.539], ["O", 0.0229, 0.3146, 0.5183], ["O", 0.0694, 0.6445, 0.969], ["O", 0.2846, 0.4318, 0.6772], ["O", 0.7793, 0.8538, 0.8424], ["O", 0.0118, 0.9456, 0.6736], ["Ti", 0.2608, 0.1167, 0.5684], ["Ti", 0.4292, 0.8949, 0.5297], ["O", 0.8829, 0.4282, 0.4682], ["O", 0.7336, 0.4166, 0.9385], ["Ti", 0.568, 0.5541, 0.621], ["N", 0.9982, 0.55, 0.536], ["O", 0.4701, 0.8821, 0.6474], ["O", 0.6414, 0.6927, 0.6529], ["O", 0.1272, 0.3977, 0.6071], ["O", 0.9531, 0.4782, 0.9248], ["O", 0.8811, 0.539, 0.784], ["N", 0.3579, 0.2483, 0.5948], ["Si", 0.9314, 0.4248, 0.5175], ["N", 0.4411, 0.8027, 0.7258], ["O", 0.7082, 0.8952, 0.9309], ["O", 0.075, 0.1477, 0.9652], ["O", 0.5976, 0.599, 0.4794], ["O", 0.3396, 0.6797, 0.5153], ["Si", 0.6493, 0.0311, 0.9269], ["O", 0.9262, 0.5358, 0.6233], ["O", 0.1745, 0.597, 0.8097], ["O", 0.1755, 0.0557, 0.814], ["O", 0.344, 0.4408, 0.7595], ["O", 0.2707, 0.0139, 0.9279], ["O", 0.9241, 0.2808, 0.6167], ["O", 0.8967, 0.3453, 0.9886], ["N", 0.0292, 0.7924, 0.8339], ["O", 0.0392, 0.884, 0.5941], ["Si", 0.6002, 0.1408, 0.5187], ["Si", 0.884, 0.6473, 0.7514], ["Ti", 0.1682, 0.8424, 0.5633], ["N", 0.3109, 0.4175, 0.8661], ["Ti", 0.3814, 0.3449, 0.5303], ["Ti", 0.0491, 0.3229, 0.7143], ["O", 0.8196, 0.3992, 0.5478], ["O", 0.2553, 0.7913, 0.857], ["O", 0.5212, 0.5882, 0.5652], ["N", 0.706, 0.0902, 0.8825], ["Si", 0.0003, 0.6137, 0.9228], ["N", 0.2684, 0.0303, 0.6283], ["Si", 0.1516, 0.5842, 0.7587], ["O", 0.2031, 0.8402, 0.7], ["O", 0.6485, 0.1021, 0.5652], ["Ti", 0.7617, 0.1364, 0.8345]]}, "structure_after_r2scan": {"lattice_angstrom": [[11.355, 0.0, 0.0], [0.0, 11.355, 0.0], [0.0, 0.0, 31.816]], "sites_fractional": [["Ga", 0.9988, 0.9852, 0.4498], ["In", 0.2015, 0.204, 0.4532], ["Ga", 0.9883, 0.508, 0.4282], ["In", 0.2402, 0.748, 0.4587], ["Ga", 0.4723, 0.9886, 0.4423], ["In", 0.7772, 0.2791, 0.4423], ["Ga", 0.4966, 0.5128, 0.4453], ["In", 0.7586, 0.7625, 0.4484], ["P", 0.1169, 0.3655, 0.4024], ["P", 0.3718, 0.1333, 0.4044], ["P", 0.12, 0.8705, 0.4033], ["P", 0.3755, 0.6345, 0.4047], ["P", 0.6104, 0.378, 0.4032], ["P", 0.8901, 0.125, 0.4025], ["P", 0.6117, 0.8758, 0.4044], ["P", 0.866, 0.6364, 0.3933], ["Ga", 0.0001, 0.2467, 0.3563], ["In", 0.2479, 0.9976, 0.3576], ["Ga", 0.0032, 0.7553, 0.3565], ["In", 0.2516, 0.4998, 0.3586], ["Ga", 0.4979, 0.2503, 0.3581], ["In", 0.7501, 0.0031, 0.3584], ["Ga", 0.4971, 0.7481, 0.3583], ["In", 0.7403, 0.4939, 0.3545], ["P", 0.1144, 0.125, 0.3123], ["P", 0.3856, 0.375, 0.3123], ["P", 0.1144, 0.625, 0.3123], ["P", 0.3856, 0.875, 0.3123], ["P", 0.6144, 0.125, 0.3123], ["P", 0.8856, 0.375, 0.3123], ["P", 0.6144, 0.625, 0.3123], ["P", 0.8856, 0.875, 0.3123], ["Ga", 0.0, 0.0, 0.2677], ["In", 0.25, 0.25, 0.2677], ["Ga", 0.0, 0.5, 0.2677], ["In", 0.25, 0.75, 0.2677], ["Ga", 0.5, 0.0, 0.2677], ["In", 0.75, 0.25, 0.2677], ["Ga", 0.5, 0.5, 0.2677], ["In", 0.75, 0.75, 0.2677], ["P", 0.1144, 0.375, 0.2231], ["P", 0.3856, 0.125, 0.2231], ["P", 0.1144, 0.875, 0.2231], ["P", 0.3856, 0.625, 0.2231], ["P", 0.6144, 0.375, 0.2231], ["P", 0.8856, 0.125, 0.2231], ["P", 0.6144, 0.875, 0.2231], ["P", 0.8856, 0.625, 0.2231], ["Ga", 0.0, 0.25, 0.1784], ["In", 0.25, 0.0, 0.1784], ["Ga", 0.0, 0.75, 0.1784], ["In", 0.25, 0.5, 0.1784], ["Ga", 0.5, 0.25, 0.1784], ["In", 0.75, 0.0, 0.1784], ["Ga", 0.5, 0.75, 0.1784], ["In", 0.75, 0.5, 0.1784], ["P", 0.1144, 0.125, 0.1338], ["P", 0.3856, 0.375, 0.1338], ["P", 0.1144, 0.625, 0.1338], ["P", 0.3856, 0.875, 0.1338], ["P", 0.6144, 0.125, 0.1338], ["P", 0.8856, 0.375, 0.1338], ["P", 0.6144, 0.625, 0.1338], ["P", 0.8856, 0.875, 0.1338], ["Ga", 0.0094, 0.9935, 0.0919], ["In", 0.2594, 0.2476, 0.0857], ["Ga", 0.0022, 0.4926, 0.0887], ["In", 0.2565, 0.7509, 0.0869], ["Ga", 0.49, 0.0029, 0.0895], ["In", 0.7477, 0.2571, 0.0893], ["Ga", 0.4963, 0.4956, 0.0872], ["In", 0.7568, 0.7417, 0.0899], ["P", 0.1224, 0.3758, 0.0411], ["P", 0.3814, 0.1137, 0.0355], ["P", 0.1207, 0.8824, 0.0415], ["P", 0.3902, 0.6273, 0.0383], ["P", 0.61, 0.37, 0.0401], ["P", 0.8987, 0.1272, 0.0543], ["P", 0.6168, 0.8826, 0.0517], ["P", 0.8802, 0.605, 0.0457], ["Ga", 0.9966, 0.2389, 0.0037], ["In", 0.1927, 0.0333, 0.9846], ["Ga", 0.9841, 0.7537, 0.0096], ["In", 0.2266, 0.5243, 0.9934], ["Ga", 0.5608, 0.1898, 0.0034], ["In", 0.7793, 0.9906, 0.0131], ["Ga", 0.5514, 0.7367, 0.0079], ["In", 0.7204, 0.5154, 0.9934], ["O", 0.9592, 0.9522, 0.8978], ["O", 0.9469, 0.1348, 0.843], ["O", 0.4382, 0.0235, 0.5742], ["Si", 0.4583, 0.0989, 0.8127], ["Si", 0.2905, 0.7747, 0.7309], ["O", 0.6836, 0.1753, 0.4808], ["Si", 0.1417, 0.7047, 0.8475], ["Si", 0.238, 0.1182, 0.6666], ["N", 0.0363, 0.934, 0.7558], ["Si", 0.9387, 0.9075, 0.6283], ["N", 0.3452, 0.8238, 0.5773], ["Ti", 0.8009, 0.1364, 0.5858], ["O", 0.096, 0.4551, 0.7483], ["N", 0.1044, 0.1704, 0.5728], ["Si", 0.4921, 0.1577, 0.6946], ["Ti", 0.8066, 0.641, 0.6442], ["O", 0.9138, 0.8521, 0.4688], ["O", 0.635, 0.877, 0.7639], ["Ti", 0.0648, 0.5491, 0.5875], ["O", 0.3747, 0.8833, 0.472], ["N", 0.071, 0.1026, 0.4827], ["N", 0.8795, 0.7148, 0.9164], ["N", 0.4289, 0.9614, 0.7934], ["Si", 0.7729, 0.7794, 0.9526], ["N", 0.7062, 0.4445, 0.6619], ["Ti", 0.9267, 0.1147, 0.9021], ["N", 0.665, 0.6847, 0.9715], ["O", 0.3851, 0.238, 0.9152], ["Si", 0.3809, 0.939, 0.6114], ["Ti", 0.6315, 0.3137, 0.772], ["Ti", 0.9239, 0.3768, 0.7892], ["O", 0.381, 0.0706, 0.8566], ["O", 0.1779, 0.665, 0.5864], ["O", 0.0031, 0.3986, 0.8346], ["Si", 0.9954, 0.8087, 0.7792], ["Ti", 0.2803, 0.9221, 0.8201], ["O", 0.5974, 0.141, 0.8133], ["O", 0.5089, 0.0405, 0.498], ["Ti", 0.3311, 0.3896, 0.621], ["N", 0.3778, 0.2077, 0.7898], ["N", 0.908, 0.3594, 0.7125], ["O", 0.899, 0.2727, 0.9084], ["Ti", 0.9844, 0.7099, 0.4985], ["O", 0.4095, 0.424, 0.483], ["Ti", 0.4946, 0.7392, 0.6699], ["Si", 0.0172, 0.1723, 0.526], ["O", 0.8709, 0.7814, 0.6363], ["O", 0.3399, 0.4395, 0.9539], ["N", 0.5021, 0.389, 0.6303], ["N", 0.5581, 0.2805, 0.7147], ["O", 0.4214, 0.6494, 0.6304], ["Ti", 0.3493, 0.65, 0.5663], ["O", 0.7945, 0.6957, 0.5112], ["O", 0.5397, 0.3849, 0.8083], ["Ti", 0.3758, 0.3762, 0.8106], ["O", 0.8456, 0.0095, 0.6188], ["N", 0.8634, 0.8452, 0.9877], ["N", 0.2627, 0.627, 0.7277], ["N", 0.0431, 0.2165, 0.7618], ["Si", 0.8651, 0.3816, 0.9383], ["Ti", 0.986, 0.0721, 0.7887], ["O", 0.0367, 0.681, 0.7519], ["Si", 0.1021, 0.9392, 0.708], ["Ti", 0.5314, 0.2221, 0.5993], ["Si", 0.3528, 0.5066, 0.7136], ["O", 0.2828, 0.2287, 0.514], ["O", 0.5638, 0.8066, 0.5282], ["O", 0.0632, 0.6285, 0.4574], ["Si", 0.7588, 0.8803, 0.789], ["O", 0.7865, 0.282, 0.8008], ["Si", 0.3916, 0.0954, 0.9077], ["O", 0.245, 0.8263, 0.7763], ["N", 0.8514, 0.7796, 0.766], ["O", 0.1685, 0.3496, 0.9089], ["O", 0.7202, 0.5682, 0.5936], ["O", 0.7024, 0.4351, 0.7452], ["Si", 0.0661, 0.2672, 0.6107], ["Ti", 0.7997, 0.4025, 0.6041], ["O", 0.5406, 0.136, 0.6467], ["N", 0.1055, 0.6099, 0.8859], ["N", 0.841, 0.5986, 0.7025], ["N", 0.6742, 0.1047, 0.9745], ["O", 0.5216, 0.2596, 0.5351], ["N", 0.8215, 0.02, 0.7897], ["Ti", 0.8945, 0.8278, 0.872], ["O", 0.5165, 0.0393, 0.7216], ["Si", 0.5651, 0.4047, 0.6826], ["Si", 0.7929, 0.4558, 0.7056], ["O", 0.6977, 0.2817, 0.6018], ["O", 0.2001, 0.3246, 0.8176], ["Ti", 0.1484, 0.4448, 0.8638], ["N", 0.8814, 0.1325, 0.5403], ["Si", 0.3156, 0.3655, 0.9119], ["O", 0.1801, 0.06, 0.7087], ["N", 0.4944, 0.5316, 0.6981], ["O", 0.5221, 0.0439, 0.9164], ["Ti", 0.2124, 0.1939, 0.7901], ["Ti", 0.639, 0.6636, 0.5274], ["Si", 0.5035, 0.9182, 0.7495], ["O", 0.3505, 0.1849, 0.6875], ["O", 0.3266, 0.4712, 0.5696], ["O", 0.1288, 0.223, 0.6571], ["N", 0.1147, 0.7925, 0.5124], ["O", 0.2417, 0.982, 0.5364], ["O", 0.0224, 0.3175, 0.5171], ["O", 0.0725, 0.6543, 0.9696], ["O", 0.2812, 0.4304, 0.6774], ["O", 0.7604, 0.8439, 0.8389], ["O", 0.0066, 0.9444, 0.6711], ["Ti", 0.2609, 0.1171, 0.5659], ["Ti", 0.4286, 0.8995, 0.5276], ["O", 0.8825, 0.4319, 0.4677], ["O", 0.7344, 0.4325, 0.9362], ["Ti", 0.5678, 0.5547, 0.6199], ["N", 0.0004, 0.5525, 0.5351], ["O", 0.4717, 0.8835, 0.6451], ["O", 0.64, 0.6901, 0.6527], ["O", 0.1245, 0.399, 0.6054], ["O", 0.9602, 0.4853, 0.9281], ["O", 0.8802, 0.5339, 0.7823], ["N", 0.3569, 0.2493, 0.5938], ["Si", 0.931, 0.4279, 0.5169], ["N", 0.4347, 0.8047, 0.7239], ["O", 0.7001, 0.8914, 0.9301], ["O", 0.0402, 0.1296, 0.9608], ["O", 0.6011, 0.6032, 0.4775], ["O", 0.3333, 0.6717, 0.5131], ["Si", 0.6623, 0.0328, 0.9274], ["O", 0.9255, 0.5365, 0.6216], ["O", 0.1747, 0.602, 0.8101], ["O", 0.1682, 0.0503, 0.8133], ["O", 0.3421, 0.4415, 0.76], ["O", 0.2878, 0.0264, 0.9305], ["O", 0.9229, 0.2804, 0.6149], ["O", 0.8857, 0.3429, 0.987], ["N", 0.0213, 0.7869, 0.8309], ["O", 0.0341, 0.883, 0.5917], ["Si", 0.5965, 0.1431, 0.517], ["Si", 0.8833, 0.6424, 0.7498], ["Ti", 0.1673, 0.8461, 0.5623], ["N", 0.3281, 0.4385, 0.8646], ["Ti", 0.3789, 0.3477, 0.5296], ["Ti", 0.0556, 0.3195, 0.7146], ["O", 0.8182, 0.4034, 0.5467], ["O", 0.2499, 0.7983, 0.8562], ["O", 0.521, 0.5908, 0.5642], ["N", 0.7586, 0.0871, 0.8887], ["Si", 0.0012, 0.6208, 0.925], ["N", 0.2656, 0.0283, 0.626], ["Si", 0.151, 0.5821, 0.7596], ["O", 0.1963, 0.8349, 0.6982], ["O", 0.6459, 0.1029, 0.5631], ["Ti", 0.7654, 0.1303, 0.8311]]}, "definitions": "The barrier for holes is the channel's valence edge less the insulator's, and that for electrons is the insulator's conduction edge less the channel's. By our own rule, the glass's valence edge passes over one filled level for every 20 anions, which in oxides usually puts it 0.2 to 0.7 eV under the highest, and with nitrogen can put it further. Its conduction edge passes over up to as many empty levels that are spread over fewer than ten atoms.", "run_times": ["r²SCAN and HSE06 on the channel's crystal in our DFT code (8 atoms): 85 s on 16 vCPUs (Intel Xeon).", "melt, quench and vibrations of the glass with PET-MAD, 6 runs (115 atoms): 1,496 to 3,101 s each on 4 vCPUs (AMD EPYC).", "r²SCAN relaxation of the glass in our DFT code, 6 runs (115 atoms): 349 to 1,073 s each on 16 vCPUs (Intel Xeon).", "levels of the glass in our DFT code, once with HSE06 and twice with dielectric-dependent PBE0, 6 runs (115 atoms): 582 to 804 s each on 16 vCPUs (Intel Xeon).", "melt and quench of the insulator on the channel with PET-MAD, 10 runs (241 atoms): 625 to 1,534 s each on 16 vCPUs (AMD EPYC, Intel Xeon).", "r²SCAN relaxation of the stack in our DFT code, 10 runs (241 atoms): 265 to 491 s each on 16 vCPUs (Intel Xeon)."]}